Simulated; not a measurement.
{"formula": "Na2LiI3", "space_group": "Immm", "property": "electric field gradients and quadrupole couplings", "method": {"name": "r²SCAN+rVV10", "program": "dft", "known_error": "In our tests on 74 crystals, 83 quadrupole couplings of various elements lay typically 10% from the measured ones, and within 25% four times in five, though small ones can be far off."}, "notes": ["The gradients are for atoms at rest. Vzz is the tensor's principal value of largest size. A coupling is the size of eQVzz/h, for the isotope's tabulated quadrupole moment Q (Stone, IAEA, INDC(NDS)-0833, 2021). A site's number counts its element's sites in the structure's order.", "Spin–orbit coupling is left out, which can move the gradients at and beside I. In our tests it moved some heavy elements' by next to nothing, and Bi's in Bi₂Se₃ by over half.", "The remaining notes are on the crystal's structure and ground state.", "The gap of a halide in r²SCAN+rVV10 is typically 25 to 35% too narrow, by our tests.", "With spin–orbit coupling a gap in r²SCAN+rVV10 is usually too narrow, so it needn't be nearer the real one than the gap without."], "caution": "Some of these results are doubtful; see the notes after them.", "structure": {"cell": {"a": 4.401, "b": 6.295, "c": 13.296}, "sites": [["Na", "4i", 0, 0, 0.3311], ["Li", "2a", 0, 0, 0], ["I", "2d", 0.5, 0, 0.5], ["I", "4j", 0.5, 0, 0.1569]], "relaxed_in": "r²SCAN+rVV10", "starting_structure": "a calculated one from the Alexandria database"}, "values": {"sites": {"Na": {"Vzz_1e21_V_per_m2": 0.052, "asymmetry": 0.19, "isotope": "23Na", "quadrupole_coupling_size_MHz": 0.132, "highest_NQR_line_MHz": 0.066}, "Li": {"Vzz_1e21_V_per_m2": 0.018, "asymmetry": 0.61, "isotope": "7Li", "quadrupole_coupling_size_MHz": 0.017, "highest_NQR_line_MHz": 0.009}, "I1": {"Vzz_1e21_V_per_m2": -3.96, "asymmetry": 0.87, "Vzz_axis": "along a", "isotope": "127I", "quadrupole_coupling_size_MHz": 65.8, "highest_NQR_line_MHz": 17.8}, "I2": {"Vzz_1e21_V_per_m2": -2.47, "asymmetry": 0.69, "Vzz_axis": "along b (towards a neighbouring Na)", "isotope": "127I", "quadrupole_coupling_size_MHz": 41.2, "highest_NQR_line_MHz": 11.5}}}, "ground_state": {"method": "r²SCAN+rVV10", "program": "dft", "energy_above_hull_meV_per_atom": 10, "magnetic_order": "none"}, "notes_on_the_results": {"notes": ["By Löwdin's projections, I1's p orbital along the axis of Vzz holds 1.91 electrons, and the two across it 1.90 each on average; I2's p orbital along the axis of Vzz holds 1.90 electrons, and the two across it 1.90 each on average. These counts move charge from anions to cations, so they compare only between sites with like neighbours, and to about 0.03 electron. In our tests an imbalance of under 0.2 electron followed the gradient poorly.", "Where the asymmetry is near 1, Vzz's sign and axis say little."]}, "run_times": {"this_property": ["r²SCAN+rVV10 single point with electric field gradients (6 atoms, 192 k-points): 14 s on 4 vCPUs (Intel Xeon).", "r²SCAN+rVV10 single point (6 atoms, 192 k-points): 17 s on 4 vCPUs (Intel Xeon).", "Together these used 2.1 vCPU-minutes."]}}